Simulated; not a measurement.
{"formula": "ZrIrPtIn", "space_group": "I-4m2", "property": "Mössbauer parameters", "of": {"nucleus": "193Ir"}, "method": {"name": "r²SCAN", "program": "dft", "known_error": "These runs use's own PAW data, which differ from the ground state's."}, "notes": ["Spin–orbit coupling is left out, which can move the gradients at and beside Ir, Pt and In. In our tests it moved some heavy elements' by next to nothing, and Bi's in Bi₂Se₃ by over half."], "values": {"sites": {"Ir": {"isomer_shift_mm_per_s": -0.31, "quadrupole_splitting_mm_per_s": -2.22, "Vzz_1e21_V_per_m2": -14.4, "asymmetry": 0, "Vzz_axis": "along c"}}}, "structure": {"cell": {"a": 4.23, "c": 7.751}, "sites": [["Zr", "2a", 0, 0, 0], ["Ir", "2c", 0, 0.5, 0.25], ["Pt", "2d", 0, 0.5, 0.75], ["In", "2b", 0, 0, 0.5]], "relaxed_in": "r²SCAN", "starting_structure": "a calculated one from the Alexandria database"}, "ground_state": {"method": "r²SCAN", "program": "dft", "energy_above_hull_meV_per_atom": 59, "magnetic_order": "none"}, "notes_on_the_results": {"notes": ["The parameters are for atoms at rest. Velocities are for the γ ray of 73 keV. The splitting has the sign of eQVzz, for the ground level's tabulated quadrupole moment Q of +751 mb (Stone, IAEA, INDC(NDS)-0833, 2021).", "By Löwdin's projections in the DFT code, Ir's d orbitals hold 8.09 electrons, and dxy + dx²−y² − (dxz + dyz)/2 − dz² is −0.09, with z along the axis of Vzz. These counts move charge from anions to cations, so they compare only between sites with like neighbours, and to about 0.03 electron. A positive imbalance makes Vzz more positive, but uneven p orbitals, which aren't counted, often outweigh it.", "The isomer shift is against Ir metal, from the density at the nucleus by a straight line that is fitted to the measured shifts of 7 sites. So few sites make the known error itself unsure, and five of them are complex ions, which we calculated in salts of our own choice."]}, "run_times": {"this_property": ["r²SCAN single point with electric field gradients (4 atoms, 16,000 k-points): 3.0 min on 4 vCPUs (Intel Xeon).", "r²SCAN single point with electric field gradients on a coarser k-mesh as a check (4 atoms, 5,488 k-points): 36 s on 4 vCPUs (Intel Xeon).", "r²SCAN single point (4 atoms, 3,456 k-points): 31 s on 4 vCPUs (AMD EPYC).", "Together these used 17 vCPU-minutes."]}}